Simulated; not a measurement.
{"series": "Zr(CH3)2Cp2* (Cp is cyclopentadienyl, C5H5), on the clean faces of conductors", "what_changes": "the face", "about": "These values are gathered from the members' own records, and the series may have further members that aren't given here. A pair of members is compared in the methods that have both. The methods disagree on it if two put it in opposite orders, each by more than any stated margin, and it's otherwise too close to tell if one is within that margin. Signs are counted likewise. A percentage is null where the mean size is within the margin. Agreement between methods doesn't show that they're right.", "quantities": [{"quantity": "the energy of Zr(CH3)2Cp2(g) → Zr(CH3)2Cp2*, in eV", "methods_and_checks": ["Plane-wave PAW DFT. rev-vdW-DF2 made the structures and vibrations, from starts that learned potentials proposed, and r²SCAN+rVV10, optB88-vdW and RPBE are single points on those structures. optB88-vdW is close kin to rev-vdW-DF2, so their agreement shows little, and RPBE has no dispersion, so it binds large fragments too weakly. A star marks what is adsorbed. Each fragment is alone in its cell on a clean face, where a film that grows is crowded and rough. Energies are electronic, with no zero-point energy unless they say so. Against 9 binding energies of H, O and small molecules on Ru, Rh and Ir, derived from measurements, the mean absolute error was 0.33 eV (29% of the mean size) in rev-vdW-DF2, 0.49 (43%) in r²SCAN+rVV10, 0.33 (29%) in optB88-vdW and 0.29 (25%) in RPBE. In rev-vdW-DF2, all of them were too strong. RPBE's error is mostly that of NH₃ and two alkanes, which it binds too weakly or not at all. In rev-vdW-DF2, 7 differences between them of over 0.2 eV (0.61 on average) were 25% off, and 100% had the right sign. So rev-vdW-DF2 missed our pass mark (0.2 eV and 25%, with differences under 50% off and 85% right in sign). Trends between faces are barely tested. No measured case had a halogen, a precursor or a large ligand, or was on Mo or a compound. In all 26 whole reactions that were checked against tabulated enthalpies (of metal halides, carbonyls and RuO₄), all four methods put the way from the gaseous precursor to the film too far uphill, by a mean 1.6 to 1.9 eV a molecule (47% to 57% of the mean size). Their spread doesn't show this error, and how it's shared among the steps is unknown."], "members": [{"member": "D0₂₃-ZrAl₃(110)", "rev-vdW-DF2": -0.76, "r²SCAN+rVV10": -0.85, "optB88-vdW": -0.83, "RPBE": 0.2}, {"member": "ZrSi₂(021)", "rev-vdW-DF2": -1.24, "r²SCAN+rVV10": -1.41, "optB88-vdW": -1.27, "RPBE": 0.08}], "agreement": {"margin": 0.05, "all methods but RPBE": {"on_each_member's_sign": {"agree": 2, "disagree": 0}, "on_each_pair's_order": {"agree": 1, "disagree": 0}}, "all methods": {"on_each_member's_sign": {"agree": 0, "disagree": 2}, "on_each_pair's_order": {"agree": 1, "disagree": 0}}, "r²SCAN+rVV10 against rev-vdW-DF2": {"on_each_member's_sign": {"agree": 2, "disagree": 0}, "on_each_pair's_order": {"agree": 1, "disagree": 0}, "mean_difference": -0.13, "mean_absolute_difference_as_percent_of_the_mean_size": 13.0, "mean_absolute_difference_in_changes_between_members_as_percent_of_their_mean_size": 16.7}, "optB88-vdW against rev-vdW-DF2": {"on_each_member's_sign": {"agree": 2, "disagree": 0}, "on_each_pair's_order": {"agree": 1, "disagree": 0}, "mean_difference": -0.05, "mean_absolute_difference_as_percent_of_the_mean_size": 5.0, "mean_absolute_difference_in_changes_between_members_as_percent_of_their_mean_size": 8.3}, "RPBE against rev-vdW-DF2": {"on_each_member's_sign": {"agree": 0, "disagree": 2}, "on_each_pair's_order": {"agree": 1, "disagree": 0}, "mean_difference": 1.14, "mean_absolute_difference_as_percent_of_the_mean_size": 114.0, "mean_absolute_difference_in_changes_between_members_as_percent_of_their_mean_size": 75.0}}}]}